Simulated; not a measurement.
{"formula": "Li2Pt(OH)6", "space_group": "P-3", "property": "lattice thermal conductivity", "of": {"temperature_K": 300}, "method": {"name": "the phonons' Boltzmann equation with three-phonon, four-phonon and isotope scattering, and wave-like tunnelling between branches, on forces from r²SCAN+rVV10", "program": "The DFT code, phono3py 4.13 and FourPhonon 1.3, with our own scripts for the force constants", "known_error": "In our tests near 300 K, some in PBEsol, crystals that were too anharmonic for this method or had imaginary modes came out at 0.3 to 4 times the measured value."}, "notes": ["The crystal is taken as perfectly ordered, and any mixing of its elements on one kind of site, as in a solid solution, would usually lower the conductivity, and greatly if their masses differ widely.", "Wavevectors q are in the reciprocal axes of the conventional cell.", "The values leave out spin–orbit coupling.", "The remaining notes are on the crystal's structure and ground state.", "In our tests on compounds of Rh, Ir, Pd, Pt or Au with oxygen or a halogen, the gap in r²SCAN+rVV10 was typically 30 to 50% narrower than HSE06's, which may itself be too wide."], "caution": "Some of these results are doubtful; see the notes after them.", "values": {"conductivity_W_per_m_K": null}, "structure": {"cell": {"a": 5.315, "c": 4.45}, "sites": [["Li", "2d", "1/3", "2/3", 0.0447], ["Pt", "1a", 0, 0, 0], ["O", "6g", -0.0073, 0.3168, 0.2423], ["H", "6g", 0.138, 0.7743, 0.5879]], "relaxed_in": "r²SCAN+rVV10", "starting_structure": "a calculated one from the Materials Project"}, "ground_state": {"method": "r²SCAN+rVV10", "program": "dft", "energy_above_hull_meV_per_atom": 0, "magnetic_order": "none"}, "notes_on_the_results": {"notes": ["The conductivity isn't settled, since the calculation gives its phonons a mean width of 11.4% of their frequencies, which is too wide for the method, whose limit is 8%. That width may be the method's error, since the crystal has stiff bonds, with phonons up to 3637 cm⁻¹, and where such bonds swing, as in a molecular ion, this method can overstate four-phonon scattering. Without four-phonon scattering, whose calculated rates are unsure once they are so high, the mean width would be 3.8%. The fitted force constants give no imaginary phonon.", "Much of the heat would pass by tunnelling between modes, which this method overestimates in a crystal of weakly bound layers, chains or molecules. The solution itself came to 2.39 W/(m K), as a mean over directions. That and the figures below may be far off, and count as no values. In our tests, crystals that were too anharmonic mostly came out at 0.4 to 0.9 times their measured conductivities, but CuI at 4 times. The force constants were fitted to the forces in 92 randomly displaced supercells, with Born charges found by perturbation theory with r²SCAN.", "By direction, the solution came to 2.50 W/(m K) in the plane of a and b, and 2.18 along c. The lowest isn't settled, since much of it is tunnelling between modes, which this method overestimates across weakly bound layers or chains.", "The heat capacity is 3.14 MJ/(m³ K). In displacements as large as classical thermal motion's, the cubic forces are 19% of the harmonic ones. The strongest bonds set that figure, which says little of a loosely held atom. Over all the modes, most of which carry little heat, the phonons' widths are on average 11.4% of their frequencies, and would be 3.8% without four-phonon scattering. Four-phonon collisions make 25% of the scattering of those that carry the heat.", "Half of the heat is carried by phonons below 52 cm⁻¹, and nine tenths below 173, in a spectrum that reaches 3637 and whose widest gap runs from 1195 to 3474. Half is carried by free paths of over 14 nm, in modes that hold 0.73% of the heat capacity. Half is carried by phonons that are faster than 2.5 km/s, and half by those that live longer than 5.2 ps. These medians follow whichever modes still carry the heat, so more scattering can raise them.", "By frequency, in steps of 50 cm⁻¹ from zero, the shares of the heat are 45, 43, 2, 2, 1, 2 and 2%, with 4% above 350. By branch, counted from the lowest at each wavevector, the first 6 carry 24, 33, 32, 1, 1 and 1%, and the other 39 together 9%.", "These are the 8 modes with the largest shares of the heat on this mesh of 441 wavevectors, each with its number of equivalent wavevectors, its frequency, speed and lifetime, and their joint share: branch 3 at q = (1/7, 0, 0), ×6, 48 cm⁻¹, 4.3 km/s, 11 ps, 11.4%; branch 1 at q = (1/7, 0, 0), ×6, 24 cm⁻¹, 2.5 km/s, 13 ps, 4.7%; branch 2 at q = (1/7, 0, 0), ×6, 29 cm⁻¹, 2.7 km/s, 9.8 ps, 4.1%; branch 2 at q = (1/7, 0, 1/9), ×6, 36 cm⁻¹, 2.7 km/s, 12 ps, 4.1%; branch 2 at q = (0, 1/7, 1/9), ×6, 35 cm⁻¹, 2.6 km/s, 12 ps, 3.9%; branch 3 at q = (0, 0, 1/9), ×2, 35 cm⁻¹, 4.0 km/s, 15 ps, 3.7%; branch 3 at q = (0, 1/7, 1/9), ×6, 56 cm⁻¹, 3.7 km/s, 5.3 ps, 3.5%; branch 1 at q = (1/7, 0, 1/9), ×6, 34 cm⁻¹, 2.5 km/s, 9.0 ps, 2.6%. The modes nearest Γ also stand for the longer waves that the mesh misses, so their shares, and those of the lowest frequencies, depend on the mesh. The four-phonon rates are sampled at random, so the lifetime and share of a mode that is scattered mostly that way can be far off.", "It would be 36% higher without four-phonon scattering, the same with one isotope of each element, and the same by relaxation times, which treat every collision as resisting the flow. Tunnelling between modes gives 27% of it, or 0.65 W/(m K), which is left out of the shares of the heat above. Our own correction for the longest sound waves, which phono3py's mesh samples poorly, gives 14% of the conductivity. In grains of 100 nm, whose walls scatter every phonon, it is 2.08 W/(m K), or 87% as much. That includes 0.65 W/(m K) of tunnelling, which was calculated again with the walls' scattering added to the modes' widths. Of the heat in those grains, tunnelling aside, half is carried below 56 cm⁻¹ and nine tenths below 250, and the lowest three branches carry 87%. Tunnelling isn't calculated again for the mean values without four-phonon scattering and with one isotope of each element, but is held at 0.65 W/(m K).", "By the fitted force constants, the lowest optical mode at Γ is 189 cm⁻¹, with 95% of its kinetic energy on O; and the lowest mode of the waves that double the cell, at A, is 61 cm⁻¹, moving the atoms mostly perpendicular to c, with 66% of its kinetic energy on Pt and 30% on O. A mode can be low because its atoms are heavy, so these shares needn't show which atom is held most loosely.", "At 300 K its phonons are strongly damped. Heat then also shifts their frequencies, which is left out, and can change the value by a third or more. The widths and the four-phonon share may be too high, and the conductivity too low, since the crystal has stiff bonds, with phonons up to 3637 cm⁻¹, and where such bonds swing, as in a molecular ion, this method can overstate four-phonon scattering. Hydrogen's zero-point motion is large, and its effect on the force constants is left out. In our test, r²SCAN gave LiH 1.5 times its measured conductivity, and NaH 3 times a pressed pellet's.", "A separate calculation of its harmonic spectrum, by frozen waves, found no imaginary mode at its own wavevectors."]}, "run_times": {"this_property": ["Drawing of randomly displaced supercells: 2 s on 4 vCPUs (AMD EPYC).", "r²SCAN+rVV10 single point, 80 runs: from 5 s (75 atoms, 2×2×2 k-mesh) to 11 s (75 atoms, 12 k-points) on 16 vCPUs (AMD EPYC), summing to 9.4 min.", "r²SCAN+rVV10 single point, 16 runs (45 atoms): from 9 s (9 k-points) to 12 s (12 k-points) on 4 vCPUs (AMD EPYC), summing to 2.8 min.", "r²SCAN DFPT permittivity and Born charges with their ground state (15 atoms, 96 k-points, further k-points of its own for the field's response): 12 s on 16 vCPUs (AMD EPYC).", "phono3py and FourPhonon, phonon Boltzmann transport with three-phonon scattering and randomly sampled four-phonon processes, after a fit of force constants to given forces (15 atoms, 441 three-phonon q-points): 4.2 min on 16 vCPUs (Intel Xeon).", "Together these used 3.9 vCPU-hours."]}}